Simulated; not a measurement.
{"formula": "Ag7TaS6", "space_group": "Pc", "property": "point defect", "of": {"defect": "interstitial Ta"}, "method": {"name": "r²SCAN supercell at one k-point, searched from several starting structures in PBEsol, corrected for its size, and set against HSE06's band edges", "program": "VASP 6.6.1, with our DFT code for the band edges and the permittivity, and pydefect 0.10.1 for the correction"}, "notes": ["Each charge's spin was chosen at a k-point that splits degenerate levels, and in PBEsol unless another came close there, so a higher one may be the true one. Only its likeliest places were calculated, so a lower one may have been missed. Only the nearest neighbours are listed, so longer bonds may be left out.", "The remaining notes are on the crystal's structure and ground state.", "r²SCAN puts Cu's and Ag's filled d levels too high, so such a compound's gap is typically 0.6 to 1.1 eV too narrow, and can close."], "caution": "Some of these results are doubtful; see the notes after them.", "structure": {"cell": {"a": 7.75, "b": 7.264, "c": 13.249, "beta": 126.58}, "sites": [["Ag", "2a", 0, 0.0147, 0], ["Ag", "2a", 0.0302, 0.4277, 0.9606], ["Ag", "2a", 0.2802, 0.4695, 0.7588], ["Ag", "2a", 0.4436, 0.1406, 0.9361], ["Ag", "2a", 0.6183, 0.2134, 0.7972], ["Ag", "2a", 0.8293, 0.344, 0.5662], ["Ag", "2a", 0.9599, 0.0347, 0.1987], ["Ta", "2a", 0.5727, 0.2479, 0.2615], ["S", "2a", 0.4624, 0.2341, 0.3892], ["S", "2a", 0.4212, 0.0115, 0.1198], ["S", "2a", 0.443, 0.4931, 0.6381], ["S", "2a", 0.8188, 0.273, 0.0325], ["S", "2a", 0.9391, 0.2471, 0.3629], ["S", "2a", 1.0669, 0.2691, 0.7964]], "relaxed_in": "r²SCAN", "starting_structure": "a measured one from the Crystallography Open Database"}, "values": {"stable_charges": null, "transition_levels": null, "formation_energy_with_fermi_level_at_valence_band_top_eV": null, "formation_energy_with_fermi_level_in_mid_gap_eV": null}, "ground_state": {"method": "r²SCAN", "program": "our DFT code", "energy_above_hull_meV_per_atom": 8, "magnetic_order": "none"}, "notes_on_the_results": {"notes": ["Charges from +5 to +1 were calculated, in a supercell of 56 atoms whose images lie 10.6 Å apart. There, at one mean-value k-point, away from Γ, VASP relaxed 16 defect structures with PBEsol, and then, with r²SCAN, the best at each charge that the defect held. A relaxation stops, often at its first step in the second functional, once it is predicted to gain under 4 meV more in the first or 8 meV in the second, and that gain is counted. One that runs out of steps may have up to 50 meV left. The size correction (after Kumagai and Oba) uses a static permittivity taken as 12.2 to 17.5 by axis. In our DFT code's perturbation theory with r²SCAN a polar vibration is too near zero in frequency to fix the permittivity, and that vibration is taken as real and very soft.", "The band edges are HSE06's, by our DFT code, 1.7 eV apart. Aligned by the mean electrostatic potential, HSE06's valence-band top lies 0.45 eV below r²SCAN's, and its conduction-band bottom 0.15 eV above r²SCAN's, whose gap is 1.09 eV with the supercell's settings. These values leave out spin–orbit coupling, which hardly changes the ground state's gap. Unless it is said below, a deep level stays put while those edges move, so its depth changes by that edge's shift.", "The defect's levels aren't settled, since at a charge of +5, +3 and +1 the whole cell rearranged. Started from the same rearrangement, the perfect supercell gains nothing that matters in PBEsol, so the rearrangement is the defect's own, and reaches too far for this cell.", "The study goes on without counting those runs of the defect, so none of the numbers below is settled. That leaves no calculated state at a charge of +1, though one there may be stable. It may lie far lower, so any formation energy below may be far too high, and any charge beyond those that were calculated is a guess. As the Fermi level rises through the gap, the defect's charge goes from +5 to +4, then +3, then +2, then +1, then 0. (+5/+4) lies 0.07 eV above the valence-band top and 1.62 eV below the conduction-band bottom. (+4/+3) lies 0.37 eV above the valence-band top and 1.32 eV below the conduction-band bottom. (+3/+2) lies 0.66 eV above the valence-band top and 1.03 eV below the conduction-band bottom. (+2/+1) isn't settled: at a charge of +1, a state that holds its electron may be missing. (+1/0) isn't settled: at a charge of +1, a state that holds its electron may be missing. It isn't known whether the defect can turn negative.", "At a charge of +3, with two unpaired electrons and 62% of the atoms' spin on one Ta, it has 4 S at 2.31 to 2.37 Å, and one Ag atom has moved 0.8 Å away from it. At a charge of +2, with one unpaired electron and 70% of the atoms' spin on one Ta, it has 4 S at 2.31 to 2.60 Å and 1 Ag at 2.82 Å, and one S atom has moved 0.9 Å off its site. At a charge of +4, with one unpaired electron and 68% of the atoms' spin on one Ta, it has 4 S at 2.32 to 2.36 Å, and one Ag atom has moved 0.8 Å away from it. At a charge of +5, it has 4 S at 2.26 to 2.33 Å, and one Ag atom has moved 0.8 Å away from it.", "Formation energy, not settled: 5.57 eV with the Fermi level in mid-gap (2.78 eV at the valence-band top and 7.16 eV or less at the conduction-band bottom), under the conditions of growth that favour the defect most, with a chemical potential, counted from the element at 0 K, of −3.10 eV for Ta, in equilibrium with elemental Ag, solid Ag₂S from the Materials Project and solid Ag₃TaS₄ (structure by analogy). Under the conditions that favour it least, it costs 0.85 eV more. These energies put the crystal 8 meV per atom above its competing phases of other formulas, which is within the functional's error, so it is taken as level with them, which narrows the chemical potentials' range or fixes them.", "At a charge of +3 the defect can capture an electron from the conduction-band bottom, which frees 1.03 eV. Its luminescence isn't settled, since its levels aren't, so these numbers are only for information. The atoms then move, by 19.3 amu^½ Å in mass-weighted distance, and give 0.46 eV to phonons, so the emission peaks at 0.56 eV. Of that relaxation, 0.22 eV is the correction for the cell's size, mostly for the ions' polarisation beyond it. The motion and its forces are only those within the cell. By the forces that set off that motion, the phonons' mean energy is 16 meV, and so the Huang–Rhys factor is 29. That makes the band 0.20 eV wide at half its height in the cold, and 0.37 eV at 300 K. The two states' parabolas cross 0.17 eV up, which is the classical barrier to capture without light. Any error in HSE06's gap passes into these energies.", "At a charge of +5, +3, +2 and +1 at least one starting structure didn't settle, or rearranged the whole cell, and is left out. Where Ta has a partly filled d or f shell, its levels are less sure, since r²SCAN misplaces such a shell. That near the valence-band top, and at so high a charge, (+5/+4) may not lie in the gap at all, given the error of the correction for the cell's size. At a charge of +5 the correction for the cell's size is 3.3 eV. It takes the charge as a point, and hasn't been tested here at so high a charge, so what rests on that state is less sure than usual.", "These further numbers aren't settled. States at a charge of +5, +3 and +1 aren't counted, since the whole cell rearranged. If they are counted, then by r²SCAN's own states, at +5, +4, +3, +2 and +1, (+2/+1) lies 0.38 eV inside the valence band, (+5/+1) lies 0.76 eV above the valence-band top and the uncounted state at a charge of +3 misses being stable by 0.65 eV. The formation energy in mid-gap is then 4.34 eV, under the conditions of growth that favour the defect most.", "The remaining notes are on the crystal's structure and ground state.", "The crystal's relaxation moved far from the starting structure.", "Learned potentials relaxed some other structures of this formula and put them higher, and DFT didn't calculate them, so one may still be lower."], "on_the_method": {"known_error": "This sort of defect wasn't checked systematically, but donors' levels deeper than 0.1 eV were 0.4 eV from measured ones on average, and anion vacancies' 0.6 eV; formation energies were 0.5 eV off for Schottky and Frenkel pairs, nearly all in halides, and a like calculation of neutral oxygen vacancies was 0.8 eV off."}}, "run_times": {"this_property": ["Our DFT code, r²SCAN single point (28 atoms, 18 k-points): 32 s on 4 vCPUs (AMD EPYC).", "Our DFT code, HSE06 single point with band energies (28 atoms, 24 k-points, bands at 3 k-points): 7.0 min on 32 vCPUs (AMD EPYC).", "Our DFT code, r²SCAN single point with band energies (28 atoms, 32 k-points, bands at 4 k-points): 16 s on 16 vCPUs (AMD EPYC).", "Our DFT code, r²SCAN DFPT Γ-point phonons, permittivity and Born charges with their ground state (28 atoms, 36 k-points, further k-points of its own for the field's response): 8.7 min on 16 vCPUs (AMD EPYC).", "Our DFT code, r²SCAN DFPT Γ-point phonons with their ground state (28 atoms, 150 k-points): 22 min on 16 vCPUs (AMD EPYC).", "pydefect, finite-size charge corrections, 26 runs: 1 to 4 s each on 4 vCPUs (AMD EPYC), summing to 69 s.", "Its runs, timed or not, include those on the perfect crystal, and any on an element, but not those behind its hull of competing phases."]}}